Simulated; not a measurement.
{"formula": "LaSbS2Br2", "space_group": "P2_1/c", "property": "the band gap in LAK, TASK, mTASK or HLE17, semilocal stand-ins for a hybrid", "method": {"name": "a meta-GGA made for gaps, starting from the crystal as relaxed in r²SCAN+rVV10", "program": "VASP 6.6.1", "settings": {"functional": "LAK"}, "run_in": "LAK", "in_general": "Each meta-GGA is self-consistent on the ground state's structure and magnetic order, without spin–orbit coupling. Against measured gaps, our mean signed errors for s–p semiconductors and for insulators over 4.5 eV were: TASK +0.1 and −0.5 eV, mTASK +0.4 and +0.5, LAK −0.2 and −2.4, HLE17 −0.3 and −1.7, and r²SCAN −0.6 and −2.5. All were low for oxides with empty d shells, and TASK averaged −0.7 in oxides and fluorides. VASP gives the levels, and our own scripts find the band edges. Any check in GPAW calls Libxc through a wrapper of our own for LAK and HLE17, and makes some of its PAW files afresh."}, "values": {"band_gap_in_LAK_in_eV": 2.73, "excess_of_the_least_direct_gap_over_the_band_gap_in_LAK_in_eV": 0.04}, "structure": {"cell": {"a": 8.796, "b": 9.226, "c": 17.235, "beta": 104.43}, "sites": [["La", "4e", 0.1125, 0.1307, 0.2354], ["La", "4e", 0.3775, 0.6239, 0.256], ["Sb", "4e", 0.2277, 0.6584, 0.9462], ["Sb", "4e", 0.2328, 0.0464, 0.9569], ["S", "4e", 0.0287, 0.6498, 0.4492], ["S", "4e", 0.1613, 0.6699, 0.8017], ["S", "4e", 0.1644, 0.0703, 0.8121], ["S", "4e", 0.4262, 0.6481, 0.4483], ["Br", "4e", 0.0532, 0.617, 0.1261], ["Br", "4e", 0.3375, 0.5668, 0.6573], ["Br", "4e", 0.3419, 0.1801, 0.6647], ["Br", "4e", 0.4223, 0.1208, 0.3685]], "relaxed_in": "r²SCAN+rVV10", "starting_structure": "a measured one from the Crystallography Open Database"}, "notes_on_the_results": {"notes": ["Band gap in LAK, by VASP, on the structure that r²SCAN+rVV10 gave: 2.73 eV, indirect, from a point near k = (0.5, 0.17, 0) to a point near k = (0.27, 0, −0.55). At their nearest, the two edges' k-points lie 0.23 Å⁻¹ apart. The least direct gap is 2.77 eV, at a point near k = (0.39, 0, −0.61). Here k is in the reciprocal axes of the conventional cell.", "Band gap in r²SCAN+rVV10 itself, by our DFT code in the ground state: 2.45 eV, indirect, from a point near k = (0.47, 0.21, 0.14) to a point near k = (0.27, 0, −0.56)."]}, "run_times": {"this_calculation": ["VASP, LAK ground state and band-edge search (48 atoms, 12 k-points): 6.4 h on 16 vCPUs (AMD EPYC)."]}}